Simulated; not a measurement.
{"material": "amorphous La₀.₈Al₀.₂O₀.₉₁N₀.₃₉ on monolayer WS₂", "family": "amorphous insulators on monolayer channels", "design": {"channel": "WS2", "host": "La", "guest": "Al", "share": 0.2, "nitrogen": 0.3}, "what": "one periodic stack of amorphous La₀.₈Al₀.₂O₀.₉₁N₀.₃₉ and monolayer WS₂, with two interfaces", "formula": "Al9La36W12H8N19O43S24", "method": "A stack is periodic, with one perfect trigonal prismatic sheet of 12 formula units between the two faces of a film of the insulator. The film was melted and quenched alone by the learned potential PET-MAD, with every mass set to 25 u, and four hydrogens on each face, which extra anions balance (two H₂O in an oxide). Restraints kept it within 21 Å, the anions apart, and each hydrogen on an anion near its face. That potential, with D3's dispersion, laid the sheet on the film and set the stack's height. Then r²SCAN+rVV10 relaxed its atoms for up to about eight steps at Γ, and r²SCAN at one other k-point lined up the sheet and the film's middle by the potentials at their atoms. The insulator's edges are medians over 6 cells of the glass alone, which PET-MAD quenched and r²SCAN relaxed. They are from PBE0 with 1/ε∞ of exact exchange, in one snapshot of PET-MAD's zero-point and 300 K vibrations. The sheet is cut from the 2H crystal, as r²SCAN+rVV10 relaxes that. Its edges are the free sheet's in HSE06, each moved as spin–orbit coupling moves r²SCAN's. The code is our DFT code, but for the crystal, the spin–orbit shifts and the glass's ε∞, which are VASP's.", "check_against_measurements": {"summary": "This method failed its check, against 20 barriers for holes by photoemission on MoS₂ and WS₂ of one or more layers. A change of insulator was 1.31 eV off (root mean square), where 0.5 was allowed and predicting no change gives 1.28. The values were 1.0 eV off, and the worst, one each of TiO₂ and ZnO, 2.5 eV. Three changes of channel on silica were 0.95 eV off, against 0.57. Six conduction edges by internal photoemission were from 0.4 eV too low to 1.4 eV too high. These figures are from before hydrogen was tethered to the anions in the melt. The channel's gap, which the barrier for electrons subtracts, is unchecked, as are the density, the permittivity and the bonds.", "properties": {}}, "caveats": ["The barriers rest on the dipoles of the film's faces, which the potential and the assumed amount of hydrogen set, and the standard errors leave that out. The potential feels no long-range field, and nothing keeps a film unpolarised. So a stack's barriers are for the film's middle, between faces whose own can differ by 2 eV. An insulator that is grown on a sheet may meet it quite differently, and its screening of the sheet's gap isn't included.", "A stack has a gap if r²SCAN gives it over 0.3 eV at its one k-point. The others are averaged in, and the mean is unsound if they are the majority.", "By our own rule, a cell is partly crystallised if its cations' strongest Bragg peak is over half a perfect crystal's. Glassy ones have 0.15 to 0.4 of it, and some lie between.", "The hybrid's gaps of these glasses can miss those of real films by about 2 eV either way. Silica's is 9.9 eV against a measured 8.9 (Afanas'ev and Stesmans, 2000).", "The quick quench leaves defects in some films, such as molecules of water, or silicon with under four anions."], "this_stack": {"electron_barrier_ev": null, "hole_barrier_ev": null, "r2scan_gap_at_one_k_point_ev": 0.073}, "mean_of_all_stacks": {"electron_barrier_ev": null, "hole_barrier_ev": null, "percent_with_a_gap": 6.25}, "partly_crystallised": false, "strongest_bragg_peak_of_the_cations": 0.288, "closest_pair_across_without_hydrogen": {"atoms": "S–N", "angstrom": 2.92}, "hydrogens_on_no_anion": 0, "oxygens_with_two_or_more_hydrogens": 0, "quench_ps": 15.6, "structure_from_learned_potential": {"lattice_angstrom": [[10.97, 0.0, 0.0], [-5.485, 9.5, 0.0], [0.0, 0.0, 25.982]], "sites_fractional": [["W", 0.1957, 0.6817, 0.0632], ["S", 0.8629, 0.3478, 0.0037], ["S", 0.86, 0.3477, 0.1246], ["W", 0.3616, 0.015, 0.0625], ["S", 0.0282, 0.679, 0.0026], ["S", 0.028, 0.6817, 0.1226], ["W", 0.1952, 0.1808, 0.0652], ["S", 0.8614, 0.8475, 0.0023], ["S", 0.8645, 0.8458, 0.1205], ["W", 0.3612, 0.5149, 0.0638], ["S", 0.0275, 0.1819, 0.0065], ["S", 0.0258, 0.1796, 0.1252], ["W", 0.5295, 0.8485, 0.0621], ["S", 0.1942, 0.5133, 0.0041], ["S", 0.1957, 0.5169, 0.1245], ["W", 0.5278, 0.3482, 0.064], ["S", 0.1955, 0.0176, 0.0026], ["S", 0.195, 0.0122, 0.1238], ["W", 0.6945, 0.6796, 0.0624], ["S", 0.3596, 0.3473, 0.0045], ["S", 0.362, 0.3492, 0.1247], ["W", 0.8604, 0.0129, 0.0634], ["S", 0.5271, 0.6798, 0.0022], ["S", 0.5294, 0.6826, 0.1225], ["W", 0.6958, 0.1817, 0.0634], ["S", 0.3616, 0.8482, 0.0021], ["S", 0.3651, 0.8503, 0.1221], ["W", 0.8607, 0.5131, 0.0635], ["S", 0.5294, 0.1828, 0.0031], ["S", 0.5275, 0.1803, 0.1236], ["W", 0.0304, 0.8478, 0.0618], ["S", 0.6942, 0.5122, 0.0032], ["S", 0.6951, 0.5154, 0.124], ["W", 0.0275, 0.3491, 0.065], ["S", 0.6969, 0.0156, 0.0025], ["S", 0.6948, 0.0146, 0.123], ["O", 0.9144, 0.5577, 0.4074], ["La", 0.6714, 0.2933, 0.6603], ["La", 0.3438, 0.3951, 0.6577], ["La", 0.9587, 0.612, 0.748], ["N", 0.0703, 0.4981, 0.7994], ["La", 0.7151, 0.3629, 0.2782], ["O", 0.5167, 0.6887, 0.3701], ["N", 0.1512, 0.935, 0.6256], ["La", 0.0933, 0.5733, 0.8808], ["N", 0.7239, 0.3562, 0.8577], ["N", 0.7541, 0.9535, 0.3318], ["O", 0.5614, 0.0079, 0.6951], ["O", 0.5726, 0.8206, 0.7765], ["La", 0.9989, 0.9874, 0.6824], ["La", 0.8419, 0.2116, 0.854], ["O", 0.7543, 0.5505, 0.6695], ["Al", 0.6683, 0.3395, 0.7872], ["O", 0.1753, 0.0706, 0.7467], ["O", 0.9717, 0.0825, 0.4354], ["N", 0.6651, 0.146, 0.2439], ["O", 0.6165, 0.3524, 0.4365], ["N", 0.2192, 0.767, 0.2345], ["Al", 0.0199, 0.8756, 0.5712], ["O", 0.6115, 0.032, 0.877], ["La", 0.0076, 0.3163, 0.7383], ["La", 0.7121, 0.5953, 0.5854], ["La", 0.0491, 0.9182, 0.818], ["La", 0.8062, 0.8979, 0.4927], ["La", 0.5935, 0.824, 0.8657], ["O", 0.7429, 0.9027, 0.6897], ["O", 0.8545, 0.8746, 0.5845], ["N", 0.8741, 0.3276, 0.4631], ["O", 0.0869, 0.0145, 0.5241], ["La", 0.2811, 0.2974, 0.3224], ["O", 0.796, 0.3555, 0.7408], ["La", 0.2868, 0.6327, 0.39], ["Al", 0.3104, 0.6894, 0.2685], ["La", 0.4646, 0.1337, 0.3851], ["O", 0.9256, 0.5144, 0.2554], ["O", 0.1216, 0.5004, 0.5666], ["Al", 0.5682, 0.8865, 0.3528], ["La", 0.4236, 0.8982, 0.4921], ["La", 0.3294, 0.2932, 0.7868], ["O", 0.1999, 0.8183, 0.7698], ["N", 0.3493, 0.6706, 0.8621], ["O", 0.2144, 0.3853, 0.3972], ["O", 0.8202, 0.7524, 0.4089], ["N", 0.9904, 0.7679, 0.3171], ["Al", 0.6719, 0.9722, 0.7361], ["O", 0.2353, 0.078, 0.866], ["La", 0.628, 0.9197, 0.6142], ["La", 0.9982, 0.9641, 0.3567], ["O", 0.6075, 0.6489, 0.5023], ["La", 0.8341, 0.0921, 0.2521], ["O", 0.1742, 0.6178, 0.3157], ["N", 0.7703, 0.194, 0.604], ["O", 0.6742, 0.6219, 0.8857], ["O", 0.4057, 0.1007, 0.4977], ["La", 0.0245, 0.5676, 0.4948], ["La", 0.1547, 0.2291, 0.8998], ["O", 0.0308, 0.3472, 0.906], ["La", 0.008, 0.2608, 0.584], ["O", 0.8099, 0.1072, 0.7707], ["La", 0.3029, 0.6579, 0.7658], ["N", 0.0887, 0.2398, 0.6617], ["La", 0.1518, 0.7019, 0.6186], ["N", 0.46, 0.9181, 0.3978], ["N", 0.4878, 0.194, 0.7836], ["O", 0.9035, 0.8042, 0.7464], ["Al", 0.7628, 0.5429, 0.8516], ["O", 0.0507, 0.1806, 0.3081], ["O", 0.3692, 0.5613, 0.2571], ["La", 0.3759, 0.5841, 0.5471], ["Al", 0.0605, 0.6715, 0.2799], ["O", 0.9047, 0.0025, 0.8819], ["Al", 0.7819, 0.3809, 0.4163], ["La", 0.9386, 0.2356, 0.3881], ["N", 0.7415, 0.85, 0.2209], ["N", 0.972, 0.6919, 0.5543], ["O", 0.4093, 0.3567, 0.8773], ["O", 0.6929, 0.518, 0.7868], ["N", 0.2455, 0.1309, 0.3831], ["O", 0.105, 0.2385, 0.8164], ["La", 0.6811, 0.2175, 0.5235], ["La", 0.6522, 0.6619, 0.7224], ["La", 0.3492, 0.0171, 0.7208], ["La", 0.6553, 0.7144, 0.297], ["N", 0.3864, 0.4975, 0.7369], ["Al", 0.8692, 0.6529, 0.3654], ["La", 0.3312, 0.1466, 0.5778], ["O", 0.2639, 0.6575, 0.4748], ["O", 0.9443, 0.6703, 0.8474], ["O", 0.4214, 0.2204, 0.6616], ["La", 0.5963, 0.556, 0.4255], ["O", 0.6059, 0.3434, 0.5758], ["N", 0.6538, 0.9724, 0.5187], ["O", 0.2761, 0.3295, 0.55], ["O", 0.7498, 0.2789, 0.3598], ["O", 0.4683, 0.8325, 0.2918], ["O", 0.1092, 0.5714, 0.6921], ["La", 0.2042, 0.1905, 0.4651], ["O", 0.6921, 0.5392, 0.3395], ["O", 0.4436, 0.1996, 0.2952], ["La", 0.4349, 0.0237, 0.2406], ["O", 0.3796, 0.8011, 0.5806], ["N", 0.5164, 0.6186, 0.6201], ["La", 0.4801, 0.1516, 0.8743], ["H", 0.6677, 0.8296, 0.1933], ["H", 0.1878, 0.7496, 0.1972], ["H", 0.3594, 0.5296, 0.2218], ["H", 0.8132, 0.8305, 0.2036], ["H", 0.3427, 0.576, 0.8713], ["H", 0.8877, 0.9552, 0.9147], ["H", 0.6873, 0.6209, 0.9224], ["H", 0.4881, 0.4504, 0.8838]]}, "structure_after_r2scan": {"lattice_angstrom": [[10.97, 0.0, 0.0], [-5.485, 9.5, 0.0], [0.0, 0.0, 25.982]], "sites_fractional": [["W", 0.2053, 0.6818, 0.0636], ["S", 0.8725, 0.348, 0.0036], ["S", 0.87, 0.3485, 0.1258], ["W", 0.3712, 0.0157, 0.0632], ["S", 0.0381, 0.6792, 0.0027], ["S", 0.0372, 0.6811, 0.123], ["W", 0.2054, 0.1809, 0.0654], ["S", 0.8719, 0.8482, 0.003], ["S", 0.8751, 0.8455, 0.1216], ["W", 0.3717, 0.5165, 0.0644], ["S", 0.0365, 0.1822, 0.0069], ["S", 0.0365, 0.1807, 0.1255], ["W", 0.5398, 0.849, 0.0632], ["S", 0.2037, 0.514, 0.0039], ["S", 0.2057, 0.5174, 0.1252], ["W", 0.5374, 0.3483, 0.0642], ["S", 0.2062, 0.0181, 0.0029], ["S", 0.2053, 0.013, 0.1247], ["W", 0.704, 0.6803, 0.0631], ["S", 0.3698, 0.3483, 0.0045], ["S", 0.3719, 0.3496, 0.1251], ["W", 0.8697, 0.0132, 0.0645], ["S", 0.5374, 0.6813, 0.0028], ["S", 0.5398, 0.683, 0.1239], ["W", 0.7066, 0.1831, 0.0643], ["S", 0.3721, 0.8488, 0.0028], ["S", 0.3744, 0.85, 0.1231], ["W", 0.8709, 0.5126, 0.064], ["S", 0.5398, 0.1831, 0.0036], ["S", 0.5376, 0.1814, 0.1242], ["W", 0.0418, 0.8488, 0.0624], ["S", 0.7044, 0.5128, 0.0035], ["S", 0.7048, 0.5151, 0.1245], ["W", 0.0368, 0.3504, 0.0654], ["S", 0.7066, 0.0165, 0.0034], ["S", 0.7044, 0.0157, 0.1245], ["O", 0.9018, 0.5621, 0.4062], ["La", 0.6613, 0.2851, 0.6618], ["La", 0.3347, 0.3967, 0.6572], ["La", 0.9505, 0.6085, 0.7464], ["N", 0.0646, 0.4916, 0.8], ["La", 0.71, 0.3739, 0.2768], ["O", 0.5151, 0.7047, 0.3628], ["N", 0.1462, 0.9268, 0.6277], ["La", 0.0865, 0.57, 0.8787], ["N", 0.7196, 0.3531, 0.8584], ["N", 0.7481, 0.974, 0.3329], ["O", 0.5514, 0.0006, 0.6946], ["O", 0.5653, 0.8178, 0.7758], ["La", 0.9903, 0.9813, 0.6827], ["La", 0.8353, 0.2064, 0.8544], ["O", 0.7484, 0.5437, 0.6695], ["Al", 0.6635, 0.3335, 0.7878], ["O", 0.1692, 0.0669, 0.7469], ["O", 0.9723, 0.0778, 0.4372], ["N", 0.6627, 0.1593, 0.2373], ["O", 0.6054, 0.3558, 0.4347], ["N", 0.2144, 0.7705, 0.2322], ["Al", 0.0165, 0.8707, 0.5728], ["O", 0.6072, 0.0276, 0.8799], ["La", 0.0018, 0.3107, 0.7378], ["La", 0.7065, 0.5879, 0.5848], ["La", 0.0473, 0.9132, 0.8179], ["La", 0.8073, 0.889, 0.4931], ["La", 0.5902, 0.8194, 0.8634], ["O", 0.7359, 0.8985, 0.69], ["O", 0.8507, 0.8677, 0.5868], ["N", 0.8581, 0.3241, 0.4607], ["O", 0.0843, 0.0142, 0.5276], ["La", 0.2863, 0.302, 0.3258], ["O", 0.7911, 0.3502, 0.7415], ["La", 0.2852, 0.6298, 0.3899], ["Al", 0.3125, 0.7021, 0.2672], ["La", 0.4602, 0.134, 0.3858], ["O", 0.9271, 0.5102, 0.2543], ["O", 0.1143, 0.4918, 0.5648], ["Al", 0.5584, 0.8912, 0.35], ["La", 0.4234, 0.896, 0.492], ["La", 0.3301, 0.292, 0.7837], ["O", 0.1889, 0.8151, 0.7731], ["N", 0.3439, 0.6687, 0.8635], ["O", 0.3092, 0.4237, 0.405], ["O", 0.8098, 0.7614, 0.4026], ["N", 0.98, 0.7659, 0.314], ["Al", 0.6645, 0.9688, 0.7353], ["O", 0.2279, 0.0657, 0.8718], ["La", 0.6219, 0.909, 0.6129], ["La", 0.9992, 0.9687, 0.3557], ["O", 0.601, 0.6446, 0.5006], ["La", 0.8386, 0.1152, 0.256], ["O", 0.1785, 0.6286, 0.3149], ["N", 0.7681, 0.1937, 0.6044], ["O", 0.6656, 0.6177, 0.8851], ["O", 0.402, 0.0972, 0.4968], ["La", 0.0174, 0.5634, 0.4936], ["La", 0.1532, 0.2269, 0.8978], ["O", 0.0234, 0.3428, 0.9085], ["La", 0.9991, 0.2475, 0.5818], ["O", 0.8031, 0.1017, 0.7706], ["La", 0.2984, 0.6561, 0.7651], ["N", 0.0807, 0.2365, 0.6611], ["La", 0.1501, 0.6955, 0.6167], ["N", 0.4543, 0.919, 0.3978], ["N", 0.4829, 0.1858, 0.7842], ["O", 0.8963, 0.798, 0.7464], ["Al", 0.7554, 0.538, 0.8514], ["O", 0.046, 0.1996, 0.316], ["O", 0.3819, 0.5841, 0.2545], ["La", 0.371, 0.5758, 0.5442], ["Al", 0.0566, 0.6716, 0.2791], ["O", 0.8971, 0.9983, 0.8827], ["Al", 0.7721, 0.3858, 0.4148], ["La", 0.8774, 0.1869, 0.3909], ["N", 0.7923, 0.8843, 0.2244], ["N", 0.9667, 0.6887, 0.5526], ["O", 0.405, 0.3531, 0.876], ["O", 0.6831, 0.5099, 0.7869], ["N", 0.2387, 0.1268, 0.3818], ["O", 0.102, 0.2329, 0.8167], ["La", 0.6754, 0.2169, 0.524], ["La", 0.6454, 0.657, 0.7211], ["La", 0.3378, 0.0075, 0.72], ["La", 0.6598, 0.7264, 0.2958], ["N", 0.3805, 0.4962, 0.7364], ["Al", 0.8585, 0.6566, 0.3636], ["La", 0.3258, 0.1429, 0.5796], ["O", 0.2586, 0.6563, 0.4735], ["O", 0.9359, 0.6658, 0.8487], ["O", 0.4117, 0.2206, 0.6649], ["La", 0.5721, 0.5496, 0.4223], ["O", 0.5943, 0.3351, 0.5773], ["N", 0.6597, 0.9742, 0.5175], ["O", 0.2729, 0.3245, 0.5492], ["O", 0.731, 0.2801, 0.358], ["O", 0.4688, 0.853, 0.2873], ["O", 0.1151, 0.5795, 0.6935], ["La", 0.206, 0.1895, 0.4656], ["O", 0.6811, 0.5434, 0.3357], ["O", 0.4407, 0.2071, 0.2932], ["La", 0.431, 0.031, 0.2399], ["O", 0.3783, 0.7996, 0.5793], ["N", 0.5128, 0.6162, 0.6184], ["La", 0.4719, 0.1445, 0.8736], ["H", 0.7297, 0.8507, 0.1927], ["H", 0.1809, 0.75, 0.1954], ["H", 0.3553, 0.5351, 0.2221], ["H", 0.8709, 0.8628, 0.2175], ["H", 0.3385, 0.5738, 0.8721], ["H", 0.8806, 0.9496, 0.9152], ["H", 0.6885, 0.6282, 0.9213], ["H", 0.4837, 0.4472, 0.882]]}, "definitions": "The barrier for holes is the channel's valence edge less the insulator's, and that for electrons is the insulator's conduction edge less the channel's. By our own rule, the glass's valence edge passes over one filled level for every 20 anions, which in oxides usually puts it 0.2 to 0.7 eV under the highest, and with nitrogen can put it further. Its conduction edge passes over up to as many empty levels that are spread over fewer than ten atoms.", "notes_on_the_results": {"why_null": "Most of this design's stacks have no gap, so charge can cross their interfaces and pin the line-up. The mean barriers are left null, as are those of each stack with no gap."}, "run_times": ["r²SCAN and HSE06 on the channel in our DFT code, 2 runs (3 to 12 atoms): 22 to 28 s each on 16 vCPUs (AMD EPYC, Intel Xeon).", "melt, quench and vibrations of the glass with PET-MAD, 6 runs (92 atoms): 1,746 to 2,002 s each on 4 vCPUs (AMD EPYC).", "r²SCAN relaxation of the glass in our DFT code, 6 runs (92 atoms): 247 to 709 s each on 16 vCPUs (AMD EPYC, Intel Xeon).", "levels of the glass in our DFT code, once with HSE06 and twice with dielectric-dependent PBE0, 6 runs (92 atoms): 242 to 425 s each on 16 vCPUs (AMD EPYC).", "melt and quench of the film with PET-MAD, 16 runs (115 atoms): 1,530 to 2,993 s each on 4 vCPUs (AMD EPYC).", "relaxation of the sheet on the film with PET-MAD and D3, 16 runs (151 atoms): 333 to 704 s each on 4 vCPUs (AMD EPYC).", "r²SCAN+rVV10 relaxation of the stack in our DFT code, 16 runs (151 atoms): 85 to 222 s each on 16 vCPUs (AMD EPYC)."]}